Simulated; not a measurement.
{"formula": "CoAlGe", "space_group": "P4/nmm", "property": "magnetic ground state among collinear orders", "method": {"name": "r²SCAN", "program": "dft", "known_error": "On metals of V to Ni other than oxides and halides in our tests, it told rightly whether a magnet has a net moment or is an antiferromagnet in 82 of 96, made strong magnets' net moments 14% too large on average, and gave moments to 13 of 22 that have no magnetic order. Its competing phases and elements may have used one too. Put on one zero, their energies agreed within 0.13 meV per atom in nine of ten, but about one magnetic run in fifty ended in another state."}, "notes": ["The moments are spins alone, and a site's is that within a sphere whose radius is about 0.4 of its atom's shortest bond.", "r²SCAN puts the magnetic metals Cr, Fe and Co too low in energy beside many of their compounds, so one that has been made can seem unstable, most of all where that element is among its competing phases.", "Plain r²SCAN's moments in the antiferromagnetic metals that we tested were about right where the measured ones are large, but 1 to 2 μB too high where those are about 2 μB or less. Plain r²SCAN also gives moments, small or large, to many metals that have no magnetic order."], "caution": "Some of these results are doubtful; see the notes after them.", "values": {"magnetic_order": "antiferromagnetic", "kind_of_order_is_decided_in_this_method": false, "net_moment_μB_per_formula_unit": 0.0, "site_moments_μB": {"Co": [0.68, -0.68]}, "list_of_orders": [{"order": "the ground state's order (spins opposed in none of the Co–Co pairs at 2.77 Å and all at 5.48 Å)", "energy_meV_per_magnetic_atom": -2.5}, {"order": "spins opposed in none of the Co–Co pairs at 2.77 Å and half at 5.48 Å", "energy_meV_per_magnetic_atom": -1.4}, {"order": "parallel spins", "energy_meV_per_magnetic_atom": 0}, {"order": "spins opposed in half of the Co–Co pairs at 2.77 Å and none at 5.48 Å", "energy_meV_per_magnetic_atom": 27}]}, "structure": {"origin_choice": 2, "cell": {"a": 3.922, "c": 5.483}, "sites": [["Co", "2a", 0.75, 0.25, 0], ["Al", "2c", 0.25, 0.25, 0.2731], ["Ge", "2c", 0.25, 0.25, 0.7348]], "relaxed_in": "r²SCAN", "starting_structure": "a guess, made by putting other elements into another crystal's structure, and relaxing or resizing it with learned potentials"}, "ground_state": {"method": "r²SCAN", "program": "dft", "energy_above_hull_meV_per_atom": 95}, "notes_on_the_results": {"notes": ["By their coarse meshes of k-points, the list's energies can be several meV off.", "The magnetic order is undecided, since the lowest states are too close to rank with confidence. One of them has a net moment of 0.5 μB per formula unit, and the values are for another. Spins are parallel out to 3.92 Å, and opposed in all of the Co–Co pairs at 5.48 Å and in none at 5.55 Å. The spins form alternating (001) layers, 5.5 Å apart.", "This is the lowest state found from 12 collinear starts. The list's distances and energies, per Co, are from rougher runs with fewer k-points, on the structure relaxed from parallel spins. With the full k-points, and relaxed only where that promised a gain, this state lies 1.9 meV per Co below parallel spins. Relaxing this order promised next to no gain, so its structure is the one to which the parallel start relaxed. The list leaves out further states, from +29 up."]}}